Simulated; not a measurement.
{"formula": "Pd2CuAg", "space_group": "P4/mmm", "property": "optical response and colour of a metal", "method": {"name": "r²SCAN", "program": "dft", "known_error": "In our tests on 21 metals, its reflectance near 633 nm missed the measured one by 4 percentage points in the median, but by 19 to 28 in copper, TiN and AuAl₂, and in an earlier test by 38 in VN."}, "notes": ["The spectrum is that of independent particles, without local fields or spin–orbit coupling. The free electrons' damping isn't calculated, but taken as 0.1 eV. The transitions between bands are smeared by 0.1 eV, and their lifetimes, which would smooth peaks and dips, are left out.", "A reflectance is a flat surface's at normal incidence, and the colour is that of its mirror reflection in daylight. They and ε are means over polarisations. The film is free-standing and has that mean ε, and the sunlight is AM1.5G. The sphere is far smaller than the wavelength, and a value for a range is a mean over photon energy.", "r²SCAN puts the filled d bands of Cu and Ag too high, so any transitions from them begin too low, in a true metal by some tenths of an eV.", "The lowest plasmon is taken as the first energy at which ε₁ rises through zero with an ε₂ under 2, or under 5 if that zero is sharp."], "structure": {"cell": {"a": 2.825, "c": 7.335}, "sites": [["Pd", "2g", 0, 0, 0.2253], ["Cu", "1c", 0.5, 0.5, 0], ["Ag", "1d", 0.5, 0.5, 0.5]], "relaxed_in": "r²SCAN", "starting_structure": "a calculated one, made by putting other elements into a structure from the Materials Project or the Crystallography Open Database and relaxing it with the learned potential PET-OMat"}, "values": {"unscreened_plasma_energy_of_free_electrons_eV": 6.48, "least_unscreened_plasma_energy_over_polarisations_eV": 6.0, "polarisation_of_plasmon_and_onset": "across c", "lowest_plasmon_eV": null, "interband_onset_eV": null, "reflectance_percent": {"450 nm": 51, "550 nm": 58, "633 nm": 63, "650 nm": 63}, "permittivity_at_633_nm": {"ε1": -8.5, "ε2": 15}, "interband_ε2": {"0.5 eV": 19, "0.75 eV": 21, "1 eV": 22, "1.25 eV": 21, "1.5 eV": 21, "2 eV": 14, "3 eV": 10, "5 eV": 5.1}, "plasmonic_quality_−ε1/ε2_at_633_nm": 0.55, "colour_CIELAB": {"L*": 81, "a*": 1, "b*": 6, "C*": 7}, "sunlight_absorbed_by_an_opaque_piece_percent": 34, "daylight_through_a_10_nm_film_percent": 31, "width_of_hyperbolic_range_eV": 0.0, "absorption_of_a_small_sphere_in_water_um2_per_um3": {"400 to 700 nm": 22, "700 to 1350 nm": 5.4}, "mean_interband_ε2_from_800_to_2500_nm": 21}, "ground_state": {"method": "r²SCAN", "program": "dft", "energy_above_hull_meV_per_atom": 15, "magnetic_order": "none"}, "notes_on_the_results": {"notes": ["The free electrons' plasma energy is 6.48 eV (6.7 across c and 6.0 along c). The plasmon is given for light polarised across c, where the crystal conducts best. That polarisation's ε₁ first rises through zero at 6.98 eV, but with an ε₂ of 2.6 that is too damped to count as a plasmon. With such a loss a zero counts only if its width is under a fifth of its energy, and this one's width is 4.69 eV. That polarisation has no plasmon up to 24 eV.", "For light polarised across c, the ε₂ of the transitions between bands is already over 1 at 0.3 eV, the lowest energy that is looked at, so no onset is given.", "At 633 nm, depending on the polarisation, it reflects 64% across c and 60% along c, a contrast of 3 points by the unrounded values.", "The absorption of a small sphere of it in water has no strong, clear peak between 0.5 and 5 eV, but rises to 93 μm² per μm³ by 5 eV. The sphere's plasmon needs ε₁ near −3.5 and a small ε₂."]}, "run_times": {"this_property": ["r²SCAN single point with independent-particle optics (4 atoms, 968 k-points, 484-point k-mesh for the optics, 68 bands, k·p interpolation between the k-points): 64 s on 4 vCPUs (AMD EPYC)."]}}